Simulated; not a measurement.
{"formula": "Ag5BiS4", "space_group": "Immm", "property": "orbital make-up of the electronic states", "method": {"name": "r²SCAN, with Löwdin's projections of the states", "program": "our DFT code", "known_error": "In our tests on 61 crystals, our DFT code and VASP agreed within 0.05 eV on a centre and 1 point on a share nine times in ten, but another choice of orbitals often changes a share by 10 to 60% of itself, and typically moves a centre by 0.1 eV, or by 0.3 for an early metal's d and 0.7 for a metal's p."}, "notes": ["Our DFT code projects the states on free atoms' orbitals, made orthogonal by Löwdin's method, and our own script averages over energy, so counts and shares are approximate.", "A shell's centre is the mean energy of the middle 80% of its filled states, over all its element's atoms, and its marks are the means around their 10% and 90% points. Its count includes its share of the bonds, so a formally empty shell has one too.", "Energies are from the valence-band top, and states are counted down to −12 eV, or −17 for Bi 6s, Bi 6p and S 3p. A shell may have gaps between its marks, so its centre is a mean and needn't be a level. Weight in a distant band can pull a mark far out, and the centre too.", "The shares of the highest filled and the lowest empty state are means over any states that are degenerate with them. Those within 0.3 eV can differ, since a flatter band nearby can outweigh that state.", "These states are calculated without spin–orbit coupling, which would split Bi 6p, and could mix or swap the make-up of the band edges.", "The remaining notes are on the crystal's structure and ground state.", "The ground state's two gaps alone don't show whether spin–orbit coupling has inverted the bands.", "r²SCAN puts Cu's and Ag's filled d levels too high, so such a compound's gap is typically 0.6 to 1.1 eV too narrow, and can close.", "With spin–orbit coupling a gap in r²SCAN is usually too narrow, unless the bands are inverted, so it needn't be nearer the real one than the gap without."], "caution": "Some of these results are doubtful; see the notes after them.", "values": {"filled_shells": {"Ag 4d": {"electrons_per_atom": 9.8, "centre_eV": -3.78, "lower_mark_eV": -5.1, "upper_mark_eV": -2.2}, "Bi 6s": {"electrons_per_atom": 2.0, "centre_eV": -10.82, "lower_mark_eV": -14.5, "upper_mark_eV": -3.9}, "Bi 6p": {"electrons_per_atom": 2.1, "centre_eV": null, "lower_mark_eV": null, "upper_mark_eV": -1.7}, "S 3p": {"electrons_per_atom": 4.9, "centre_eV": -3.4, "lower_mark_eV": -5.7, "upper_mark_eV": -0.8}}, "shares_within_0.3_eV_of_the_valence_band_top_percent": {"S 3p": 67, "Ag 4d": 25, "Bi 6s": 4, "Bi 6p": 1, "the rest": 3}, "shares_within_0.3_eV_of_the_conduction_band_bottom_percent": {"Bi 6p": 39, "S 3p": 9, "Ag 4d": 3, "Bi 6s": 1, "the rest": 48}, "shares_of_the_highest_filled_state_percent": {"S 3p": 67, "Ag 4d": 22, "Bi 6s": 8, "the rest": 3}, "shares_of_the_lowest_empty_state_percent": {"Bi 6p": 50, "Ag 4d": 4, "S 3p": 3, "the rest": 44}}, "structure": {"cell": {"a": 4.027, "b": 7.499, "c": 14.304}, "sites": [["Ag", "2a", 0, 0, 0], ["Ag", "8l", 0, 0.2548, 0.3201], ["Bi", "2d", 0.5, 0, 0.5], ["S", "4h", 0, 0.2678, 0.5], ["S", "4j", 0.5, 0, 0.3027]], "relaxed_in": "r²SCAN", "starting_structure": "a calculated one from the Alexandria database"}, "ground_state": {"method": "r²SCAN", "program": "our DFT code", "energy_above_hull_meV_per_atom": 71, "magnetic_order": "none"}, "notes_on_the_results": {"notes": ["Part of Bi 6p lies far down, among the s bands, which pull its lower mark down to −12.8 eV, and can pull its centre too, which comes out at −5.24 eV, so neither is given as a value.", "The rest of the states lies in shells that aren't named, such as most elements' outer s, or in no orbital, as between the atoms. At the conduction-band bottom it is so large that the named shells are a poor description. Most metals' empty p shells aren't projected on, so their neighbours' counts and shares take in part of that weight.", "The remaining notes are on the crystal's structure and ground state.", "Another structure of this formula, one built by analogy in space group Cmc2_1, lies 52 meV per atom below the crystal."]}, "run_times": {"this_property": ["Our DFT code, r²SCAN single point with density of states (10 atoms, 8×8×8 k-mesh, 14×14×14 k-mesh for the density of states): 38 s on 16 vCPUs (AMD EPYC)."]}}